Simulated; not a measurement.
{"formula": "LaPd5In2", "space_group": "Immm", "property": "electric field gradients and quadrupole couplings", "method": {"name": "r²SCAN", "program": "our DFT code", "known_error": "In our tests on 74 crystals, 83 quadrupole couplings of various elements lay typically 10% from the measured ones, and within 25% four times in five, though small ones can be far off."}, "notes": ["The gradients are for atoms at rest. Vzz is the tensor's principal value of largest size. A coupling is the size of eQVzz/h, for the isotope's tabulated quadrupole moment Q (Stone, IAEA, INDC(NDS)-0833, 2021). A site's number counts its element's sites in the structure's order.", "Spin–orbit coupling is left out, which can move the gradients at and beside In. In our tests it moved some heavy elements' by next to nothing, and Bi's in Bi₂Se₃ by over half."], "caution": "Some of these results are doubtful; see the notes after them.", "structure": {"cell": {"a": 4.263, "b": 5.771, "c": 12.786}, "sites": [["La", "2a", 0, 0, 0], ["Pd", "2d", 0.5, 0, 0.5], ["Pd", "8l", 0, 0.2371, 0.3864], ["In", "4j", 0.5, 0, 0.2856]], "relaxed_in": "r²SCAN", "starting_structure": "a calculated one from the Alexandria database"}, "values": {"sites": {"La": {"Vzz_1e21_V_per_m2": -4.18, "asymmetry": 0.22, "isotope": "139La", "quadrupole_coupling_size_MHz": 20.8, "highest_NQR_line_MHz": 4.44}, "Pd1": {"Vzz_1e21_V_per_m2": 15.0, "asymmetry": 0.02, "isotope": "105Pd", "quadrupole_coupling_size_MHz": 240, "highest_NQR_line_MHz": 71.9}, "Pd2": {"Vzz_1e21_V_per_m2": -9.55, "asymmetry": 0.28, "isotope": "105Pd", "quadrupole_coupling_size_MHz": 152, "highest_NQR_line_MHz": 45.0}, "In": {"Vzz_1e21_V_per_m2": -20.9, "asymmetry": 0.01, "Vzz_axis": "along c (towards a neighbouring Pd)", "isotope": "115In", "quadrupole_coupling_size_MHz": 390, "highest_NQR_line_MHz": 65.0}}}, "ground_state": {"method": "r²SCAN", "program": "our DFT code", "energy_above_hull_meV_per_atom": 62, "magnetic_order": "none"}, "notes_on_the_results": {"notes": ["By Löwdin's projections, In's p orbital along the axis of Vzz holds 0.86 electrons, and the two across it 0.55 each on average. These counts move charge from anions to cations, so they compare only between sites with like neighbours, and to about 0.03 electron. In our tests such counts followed large changes of a gradient, but not always those of about 10%.", "The gradient at Pd1 and Pd2 is what is left of large parts that cancel. In our repeats of gradients over 0.3 × 10²¹ V/m² that passed our other checks, our DFT code's and VASP's sizes differed by over a quarter at 3 of 36 sites of Pd and 12 of 55 of Pt.", "At La, Pd1 and Pd2, a coarser mesh of k-points may change the gradient by up to a quarter, or by 0.04 × 10²¹ V/m² where it is small."]}, "run_times": {"this_property": ["Our DFT code, r²SCAN single point with electric field gradients, 2 runs (8 atoms): 9 s (1,125 k-points) and 22 s (2,560 k-points) on 16 vCPUs (AMD EPYC).", "Our DFT code, r²SCAN single point (8 atoms, 540 k-points): 19 s on 4 vCPUs (AMD EPYC).", "Together these used 9.5 vCPU-minutes."]}}